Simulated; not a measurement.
{"formula": "Tl2In2SnCl6", "space_group": "C2/m", "property": "effective masses", "method": {"name": "r²SCAN+rVV10 without spin–orbit coupling or phonons, as the bare bands' conductivity masses, averaged over each edge's carriers at 300 K", "program": "The DFT code and BoltzTraP2 26.3.1", "known_error": "In our tests against HSE06 with spin–orbit coupling, r²SCAN's mean masses were 8% off for the electrons of 12 semiconductors and 13% off for the holes of nine, which were mostly too light."}, "notes": ["A carrier's mass is the harmonic mean over directions.", "The distance to the next band is the least at one k-point, among the states within 0.1 eV of the edge.", "Spin–orbit coupling on its heavy atoms can change the masses markedly.", "Coordinates of k are in the reciprocal axes of the conventional cell.", "The remaining notes are on the crystal's structure and ground state.", "Without spin–orbit coupling, the gap in r²SCAN+rVV10 of a halide of Tl or Pb is typically about 10% too narrow."], "caution": "Some of these results are doubtful; see the notes after them.", "values": {"electron_mass_mₑ": 0.46, "electron_masses_by_direction_mₑ": {"at 17° from a": 0.38, "along b": 0.5, "at 17° from the normal to the ab plane": 0.55}, "electron_density_of_states_mass_mₑ": 0.47, "effective_density_of_conduction_states_at_300_K_per_cm3": 8e+18, "conduction_bottom_at": "Γ", "distance_to_the_next_conduction_band_eV": 0.8, "hole_mass_mₑ": 1.3, "hole_masses_by_direction_mₑ": {"along b": 0.84, "at 18° from a": 0.98, "at 18° from the normal to the ab plane": 12}, "hole_density_of_states_mass_mₑ": 2.7, "effective_density_of_valence_states_at_300_K_per_cm3": 1.1e+20, "valence_top_at": "Γ", "distance_to_the_next_valence_band_eV": 0.26}, "structure": {"cell": {"a": 8.128, "b": 11.934, "c": 7.615, "beta": 103.86}, "sites": [["Tl", "4g", 0, 0.1968, 0], ["In", "4h", 0, 0.3591, 0.5], ["Sn", "2c", 0, 0, 0.5], ["Cl", "4i", 0.1832, 0, 0.2227], ["Cl", "8j", 0.2084, 0.1704, 0.6997]], "relaxed_in": "r²SCAN+rVV10", "starting_structure": "a calculated one from the Alexandria database"}, "ground_state": {"method": "r²SCAN+rVV10", "program": "dft", "energy_above_hull_meV_per_atom": 110, "magnetic_order": "none"}, "notes_on_the_results": {"notes": ["With spin–orbit coupling the conduction bottom is at the zone-boundary point k = (0, 1, 0), so the electrons' masses may differ from these.", "With spin–orbit coupling the valence top is at a point near k = (0.08, 0, 0.17), so the holes' masses may differ from these."]}, "run_times": {"this_property": ["r²SCAN+rVV10 single point with band energies, 6 runs (11 atoms, 24 k-points): from 6 s (bands at 46 k-points) to 24 s (bands at 285 k-points) on 16 vCPUs (Intel Xeon), summing to 87 s.", "r²SCAN+rVV10 single point with band energies (11 atoms, 24 k-points, bands at 1 k-point): 10 s on 4 vCPUs (Intel Xeon).", "BoltzTraP2, band interpolation and Boltzmann transport (11 atoms, 3 bands, 606 irreducible k-points): 19 s on 4 vCPUs (Intel Xeon).", "Together these used 25 vCPU-minutes."]}}